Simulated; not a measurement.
{"material": "amorphous Ga₀.₆Pr₀.₄O₀.₉₁N₀.₃₉ on GaN", "family": "amorphous insulators on GaN and silicon carbide", "design": {"channel": "GaN", "host": "Ga", "guest": "Pr", "share": 0.4, "nitrogen": 0.3}, "what": "one cell of amorphous Ga₀.₆Pr₀.₄O₀.₉₁N₀.₃₉", "formula": "Ga30Pr20N20O45", "method": "Quenched from the melt with the learned potential PET-MAD, which also gave the vibrations, and relaxed with its cell in r²SCAN (our DFT code). The gap with vibrations is from one snapshot, so its difference from the gap at rest is noisy. A gap is at Γ. It passes over one filled level for every 20 anions, and up to as many empty ones that are spread over fewer than ten atoms. The optical permittivity is from r²SCAN in VASP.", "check_against_measurements": {"summary": "Barriers for holes were compared with 18 photoemission values from three groups, mostly of simple oxides on GaN. A change of insulator within one group's values was 0.63 eV off, against 1.03 eV for predicting no change, but among the metal oxides alone it was hardly better than predicting no change. Barriers for electrons failed the same check (1.6 eV off, no better than no change), and oxynitrides, the interface's own dipole and the other properties are unchecked.", "properties": {"barrier for holes": {"bar": "missed, with an error in a change of 0.63 eV, where 0.5 was allowed and predicting no change gives 1.03", "least_change_taken_as_resolved": "0.65 eV"}}, "failed": {"barrier for electrons": "an error in a change of 1.63 eV, against a bar of 0.50 and 1.60 for predicting no change"}}, "known_limit": "Against 12 measured cases on GaN and SiC, ten of this method's conduction edges were within about 0.8 eV, as often high as low. MgO's was about 3 eV too low, and that of an oxide of Al and Ti 1.5 eV too high. So a change in the barrier for electrons between insulators was no better than predicting none. Where our DFT code holds a lanthanide's 4f shell in the core, it uses pslibrary's PAW files with an added f projector. That projector was set by agreement with VASP, so a repeat in VASP isn't wholly independent.", "caveats": ["The learned potential treated Pr as La. DFT has Pr with its 4f shell in the core, so the edges leave out any 4f levels.", "By our own rule, a cell is partly crystallised if its cations' strongest Bragg peak is over half a perfect crystal's. Glassy ones have 0.15 to 0.4 of it, and some lie between.", "The hybrid's gaps of these glasses can miss those of real films by about 2 eV either way. Silica's is 9.9 eV against a measured 8.9 (Afanas'ev and Stesmans, 2000), and MgO's barriers on GaN are 2.3 eV for holes and 0.1 for electrons, against a measured 1.2 and 2.8 (Supardan and colleagues, 2019)."], "quench_ps": 15.0, "partly_crystallised": false, "density_g_cm3": 5.84, "optical_permittivity_zz": 4.475, "gap_ev": {"r2scan": 2.638, "hse06": 3.496, "dielectric_dependent_pbe0": 4.002, "dielectric_dependent_pbe0_with_vibrations": 3.986}, "cations": {"Ga": {"anions_around": 4.033, "median_bond_angstrom": 1.897}, "Pr": {"anions_around": 6.7, "median_bond_angstrom": 2.484}}, "largest_force_left_ev_angstrom": 0.042, "structure_from_learned_potential": {"lattice_angstrom": [[11.938, 0.0, 0.0], [0.0, 11.938, 0.0], [0.0, 0.0, 11.938]], "sites_fractional": [["N", 0.3701, 0.9858, 0.6264], ["O", 0.8028, 0.9385, 0.5516], ["Pr", 0.9836, 0.2334, 0.767], ["N", 0.3841, 0.088, 0.3645], ["Ga", 0.5044, 0.0681, 0.6654], ["Ga", 0.6667, 0.2684, 0.7723], ["Ga", 0.2749, 0.1758, 0.8919], ["Ga", 0.2443, 0.688, 0.7392], ["N", 0.9013, 0.4177, 0.7183], ["Pr", 0.0206, 0.0065, 0.5182], ["O", 0.0893, 0.3074, 0.6197], ["Ga", 0.4249, 0.3314, 0.0473], ["Pr", 0.8706, 0.765, 0.5004], ["O", 0.9606, 0.9058, 0.8608], ["Ga", 0.8049, 0.1972, 0.9798], ["Pr", 0.2542, 0.1427, 0.1933], ["Ga", 0.1924, 0.801, 0.5482], ["O", 0.0748, 0.7039, 0.5066], ["O", 0.087, 0.0292, 0.1814], ["Ga", 0.0339, 0.8049, 0.7647], ["O", 0.5337, 0.5799, 0.2892], ["Ga", 0.8349, 0.7946, 0.253], ["O", 0.7678, 0.1556, 0.8319], ["Ga", 0.4252, 0.2986, 0.722], ["O", 0.1715, 0.4783, 0.4886], ["O", 0.1176, 0.269, 0.2414], ["Ga", 0.0281, 0.593, 0.1976], ["Pr", 0.4869, 0.7892, 0.6712], ["O", 0.9412, 0.8841, 0.3458], ["O", 0.9487, 0.1307, 0.3999], ["N", 0.5419, 0.0364, 0.1591], ["O", 0.3088, 0.9383, 0.1846], ["O", 0.2634, 0.5304, 0.7102], ["Ga", 0.2155, 0.2129, 0.6279], ["O", 0.1767, 0.1247, 0.5009], ["O", 0.1746, 0.6422, 0.2761], ["N", 0.102, 0.6711, 0.8138], ["O", 0.0981, 0.4312, 0.8699], ["O", 0.1325, 0.8421, 0.0414], ["Ga", 0.6082, 0.7349, 0.9343], ["Pr", 0.8874, 0.7788, 0.9983], ["Ga", 0.8478, 0.4302, 0.8701], ["Pr", 0.067, 0.3448, 0.0666], ["Pr", 0.6853, 0.4473, 0.0686], ["N", 0.7784, 0.888, 0.1426], ["O", 0.3331, 0.4675, 0.2995], ["O", 0.2884, 0.3983, 0.0818], ["N", 0.1452, 0.8791, 0.68], ["Ga", 0.4827, 0.4292, 0.2915], ["O", 0.6174, 0.6454, 0.065], ["Pr", 0.5329, 0.062, 0.9413], ["Ga", 0.0421, 0.5714, 0.9282], ["Pr", 0.8908, 0.0557, 0.2259], ["O", 0.5229, 0.3274, 0.1737], ["N", 0.5252, 0.1885, 0.7735], ["O", 0.5032, 0.3504, 0.4208], ["O", 0.3531, 0.7389, 0.8316], ["O", 0.2076, 0.9026, 0.4336], ["Ga", 0.2651, 0.5372, 0.1771], ["Ga", 0.6225, 0.896, 0.1471], ["O", 0.7408, 0.7995, 0.8764], ["Pr", 0.1332, 0.8486, 0.2432], ["O", 0.8526, 0.3276, 0.4555], ["Ga", 0.6138, 0.1721, 0.1871], ["O", 0.9172, 0.1019, 0.6516], ["O", 0.8067, 0.5502, 0.5302], ["N", 0.7581, 0.6992, 0.3483], ["O", 0.6606, 0.2052, 0.0391], ["Pr", 0.0774, 0.014, 0.9776], ["O", 0.5624, 0.1201, 0.5303], ["N", 0.5807, 0.6503, 0.8045], ["N", 0.5291, 0.8128, 0.2551], ["Ga", 0.8183, 0.5488, 0.3592], ["Ga", 0.5006, 0.6745, 0.168], ["O", 0.3604, 0.6445, 0.1049], ["O", 0.7113, 0.2894, 0.6243], ["Ga", 0.3029, 0.0224, 0.4839], ["O", 0.1663, 0.1863, 0.0054], ["N", 0.8806, 0.5845, 0.9208], ["O", 0.3164, 0.0014, 0.8911], ["Pr", 0.7557, 0.1368, 0.5044], ["Ga", 0.2525, 0.9891, 0.736], ["Ga", 0.4503, 0.2076, 0.462], ["Pr", 0.0533, 0.3067, 0.4146], ["Ga", 0.5581, 0.4958, 0.8258], ["Ga", 0.1044, 0.5873, 0.4059], ["Ga", 0.766, 0.322, 0.3214], ["N", 0.1814, 0.1314, 0.7631], ["N", 0.7457, 0.4544, 0.2563], ["N", 0.9775, 0.5252, 0.3321], ["Pr", 0.0741, 0.5045, 0.6672], ["Ga", 0.4427, 0.9673, 0.2654], ["O", 0.4762, 0.4448, 0.7052], ["N", 0.3527, 0.2749, 0.5804], ["Ga", 0.6001, 0.7126, 0.3689], ["N", 0.7263, 0.1768, 0.295], ["N", 0.1138, 0.5475, 0.0756], ["O", 0.4874, 0.4482, 0.9651], ["O", 0.3209, 0.3169, 0.8398], ["N", 0.8804, 0.333, 0.9887], ["Ga", 0.8107, 0.4032, 0.589], ["Pr", 0.2929, 0.4986, 0.9018], ["O", 0.8968, 0.7663, 0.6935], ["O", 0.3088, 0.7114, 0.5927], ["O", 0.905, 0.0908, 0.0307], ["Pr", 0.3214, 0.8251, 0.0033], ["O", 0.9592, 0.7295, 0.1784], ["O", 0.5645, 0.7161, 0.5162], ["Pr", 0.7727, 0.6258, 0.749], ["Pr", 0.3665, 0.4843, 0.534], ["Pr", 0.7931, 0.9589, 0.7486], ["O", 0.5374, 0.8576, 0.003], ["O", 0.5888, 0.9566, 0.7416], ["O", 0.3918, 0.1847, 0.0137], ["N", 0.6883, 0.4102, 0.8467]]}, "structure_after_r2scan": {"lattice_angstrom": [[12.022, 0.001, -0.017], [0.001, 11.801, -0.138], [-0.017, -0.138, 11.845]], "sites_fractional": [["N", 0.3676, 0.9833, 0.6234], ["O", 0.8058, 0.9382, 0.5492], ["Pr", 0.9961, 0.2431, 0.7706], ["N", 0.3827, 0.0901, 0.3628], ["Ga", 0.5038, 0.063, 0.6628], ["Ga", 0.6615, 0.2638, 0.7809], ["Ga", 0.2775, 0.1748, 0.8924], ["Ga", 0.2477, 0.6832, 0.7408], ["N", 0.901, 0.4344, 0.7224], ["Pr", 0.0183, 0.0108, 0.5218], ["O", 0.0886, 0.312, 0.6132], ["Ga", 0.4197, 0.3293, 0.0349], ["Pr", 0.8773, 0.7614, 0.5002], ["O", 0.9615, 0.9093, 0.8613], ["Ga", 0.8079, 0.1886, 0.9808], ["Pr", 0.253, 0.1445, 0.1951], ["Ga", 0.1902, 0.803, 0.5489], ["O", 0.0735, 0.7003, 0.5144], ["O", 0.0849, 0.0333, 0.1853], ["Ga", 0.0358, 0.8086, 0.7635], ["O", 0.5485, 0.5666, 0.2575], ["Ga", 0.8312, 0.7896, 0.2561], ["O", 0.7376, 0.1319, 0.8468], ["Ga", 0.4234, 0.3005, 0.7248], ["O", 0.1757, 0.4775, 0.4876], ["O", 0.119, 0.2754, 0.2424], ["Ga", 0.0284, 0.5932, 0.1987], ["Pr", 0.4849, 0.7802, 0.6657], ["O", 0.9446, 0.8826, 0.3495], ["O", 0.9439, 0.1363, 0.4039], ["N", 0.542, 0.036, 0.1579], ["O", 0.3075, 0.9379, 0.1833], ["O", 0.2699, 0.5258, 0.7132], ["Ga", 0.2161, 0.2196, 0.6214], ["O", 0.1759, 0.125, 0.4968], ["O", 0.1725, 0.6483, 0.277], ["N", 0.105, 0.6739, 0.8122], ["O", 0.1036, 0.4328, 0.8664], ["O", 0.1306, 0.8408, 0.04], ["Ga", 0.6082, 0.742, 0.9246], ["Pr", 0.8901, 0.7838, 0.9994], ["Ga", 0.848, 0.4281, 0.8774], ["Pr", 0.0721, 0.3469, 0.067], ["Pr", 0.6629, 0.4569, 0.0782], ["N", 0.7766, 0.8843, 0.1477], ["O", 0.3358, 0.4872, 0.3053], ["O", 0.2893, 0.399, 0.0862], ["N", 0.1355, 0.8897, 0.6732], ["Ga", 0.4754, 0.4284, 0.2868], ["O", 0.614, 0.6519, 0.054], ["Pr", 0.5493, 0.066, 0.9418], ["Ga", 0.0443, 0.5728, 0.9269], ["Pr", 0.8883, 0.0504, 0.2323], ["O", 0.5175, 0.3267, 0.1687], ["N", 0.5196, 0.1857, 0.7742], ["O", 0.499, 0.3533, 0.4172], ["O", 0.359, 0.7324, 0.8322], ["O", 0.2053, 0.8997, 0.4304], ["Ga", 0.2637, 0.5434, 0.1779], ["Ga", 0.6218, 0.8948, 0.1479], ["O", 0.7437, 0.8039, 0.8784], ["Pr", 0.1312, 0.8508, 0.2417], ["O", 0.8473, 0.3309, 0.4595], ["Ga", 0.6121, 0.1733, 0.1911], ["O", 0.9134, 0.1043, 0.6616], ["O", 0.8079, 0.5548, 0.5347], ["N", 0.7546, 0.6954, 0.3528], ["O", 0.6689, 0.2119, 0.0487], ["Pr", 0.0765, 0.0163, 0.9832], ["O", 0.5631, 0.1202, 0.5297], ["N", 0.5874, 0.6512, 0.7942], ["N", 0.5272, 0.81, 0.2535], ["Ga", 0.8223, 0.545, 0.3617], ["Ga", 0.4962, 0.677, 0.1568], ["O", 0.355, 0.6482, 0.0965], ["O", 0.717, 0.2875, 0.6371], ["Ga", 0.3008, 0.0219, 0.4802], ["O", 0.1697, 0.1887, 0.0065], ["N", 0.8849, 0.585, 0.9299], ["O", 0.2968, 0.9978, 0.8895], ["Pr", 0.7573, 0.1368, 0.5096], ["Ga", 0.2476, 0.9939, 0.7311], ["Ga", 0.4507, 0.2091, 0.4641], ["Pr", 0.0454, 0.3121, 0.4138], ["Ga", 0.5624, 0.4975, 0.8268], ["Ga", 0.1102, 0.5875, 0.4069], ["Ga", 0.7677, 0.317, 0.3205], ["N", 0.1853, 0.1428, 0.7593], ["N", 0.7638, 0.4471, 0.249], ["N", 0.9812, 0.5254, 0.3353], ["Pr", 0.0797, 0.5066, 0.6651], ["Ga", 0.4417, 0.9682, 0.2628], ["O", 0.4872, 0.4411, 0.7032], ["N", 0.3537, 0.2797, 0.5808], ["Ga", 0.595, 0.6999, 0.3628], ["N", 0.7234, 0.171, 0.3015], ["N", 0.1167, 0.5488, 0.0753], ["O", 0.4835, 0.4562, 0.9662], ["O", 0.332, 0.3201, 0.8553], ["N", 0.9071, 0.3056, 0.9558], ["Ga", 0.8111, 0.4053, 0.5958], ["Pr", 0.2919, 0.5073, 0.9105], ["O", 0.8976, 0.7675, 0.694], ["O", 0.3038, 0.7111, 0.5946], ["O", 0.8996, 0.0796, 0.039], ["Pr", 0.3212, 0.8346, 0.001], ["O", 0.9566, 0.7283, 0.1802], ["O", 0.5305, 0.6814, 0.5001], ["Pr", 0.7834, 0.625, 0.7525], ["Pr", 0.3721, 0.4894, 0.5335], ["Pr", 0.7942, 0.956, 0.7482], ["O", 0.5353, 0.8632, 0.9977], ["O", 0.5889, 0.9465, 0.7311], ["O", 0.3946, 0.1766, 0.0147], ["N", 0.6885, 0.4057, 0.8644]]}, "run_times": ["r²SCAN and HSE06 on the channel's crystal in our DFT code (4 atoms): 11 s on 16 vCPUs (Intel Xeon).", "melt, quench and vibrations of the glass with PET-MAD, 6 runs (115 atoms): 2,279 to 2,431 s each on 4 vCPUs (AMD EPYC).", "r²SCAN relaxation of the glass in our DFT code, 6 runs (115 atoms): 299 to 989 s each on 16 vCPUs (AMD EPYC, Intel Xeon).", "levels of the glass in our DFT code, once with HSE06 and twice with dielectric-dependent PBE0, 6 runs (115 atoms): 320 to 1,504 s each on 16 vCPUs (AMD EPYC, Intel Xeon).", "melt and quench of the insulator on the channel with PET-MAD, 10 runs (291 atoms): 969 to 2,216 s each on 16 vCPUs (AMD EPYC).", "r²SCAN relaxation of the stack in our DFT code, 10 runs (381 atoms): 494 to 2,334 s each on 16 vCPUs (AMD EPYC, Intel Xeon)."]}